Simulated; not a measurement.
{"formula": "Ba2CaRhO6", "space_group": "Fm-3m", "property": "Bader charges", "method": {"name": "r²SCAN, with Bader's analysis of the density", "program": "our DFT code", "known_error": "In our tests on over 100 crystals, our DFT code's and VASP's mean charges of an element differed by 0.01 e in the median, and by about 0.3 e at most, in perchlorates, where our DFT code's match a calculation with all the electrons."}, "notes": ["A Bader charge is not an oxidation state: in a salt it's usually smaller, and in an alloy it also counts how the atoms share the space.", "Our own script averages the atoms' charges, and gives any maximum of the density on a bond between two like atoms of a non-metal or metalloid to those atoms.", "The remaining notes are on the crystal's structure and ground state.", "r²SCAN can choose the wrong magnetic order, or give one to a crystal that really has none."], "caution": "The crystal's structure or ground state is in some doubt; see the notes after the results.", "structure": {"cell": {"a": 8.346}, "sites": [["Ba", "8c", 0.25, 0.25, 0.25], ["Ca", "4a", 0, 0, 0], ["Rh", "4b", 0.5, 0.5, 0.5], ["O", "24e", 0.2699, 0, 0]], "relaxed_in": "r²SCAN", "starting_structure": "a calculated one from the Alexandria database"}, "values": {"mean_charges_e": {"Ba": 1.6, "Ca": 1.56, "Rh": 2.02, "O": -1.13}, "mean_basin_volumes_Å3": {"Ba": 22.8, "Ca": 10.6, "Rh": 9.3, "O": 13.3}}, "ground_state": {"method": "r²SCAN", "program": "our DFT code", "energy_above_hull_meV_per_atom": 0, "magnetic_order": "antiferromagnetic"}, "notes_on_the_results": {"notes": ["The remaining notes are on the crystal's structure and ground state.", "Without a U, the gap in r²SCAN of a compound with moments on an open d shell can be several times too narrow.", "The ground state leaves out spin–orbit coupling, which is strong on Rh, and can change or remove the moments, and with them the order and any gap."]}, "run_times": {"this_property": ["Our DFT code, r²SCAN single point with Bader charges (20 atoms, 150 k-points, spin-polarised): 24 s on 16 vCPUs (AMD EPYC)."]}}